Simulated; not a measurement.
{"formula": "Ba2SrZn9", "space_group": "R-3m", "property": "relaxed structure and formation energy", "method": {"name": "r²SCAN", "program": "dft", "known_error": "On alloys and other crystals with few anions or none in our tests, it missed measured formation enthalpies by 0.05 eV per atom and volumes by 1.5% on average. Its competing phases and elements may have used any of our builds. Put on one zero, their energies agreed within 0.13 meV per atom in nine of ten, but about one magnetic run in fifty ended in another state."}, "notes": ["The hull is built from a list of measured and predicted phases of these elements, in the same method. Most of those were relaxed by a learned potential and then loosely by DFT, which in a few left the potential's cell as it was.", "The states at the Fermi level are averaged over about 0.1 eV.", "A label such as Zn1 counts that element's sites, in the structure's order.", "The formation energy is relative to bcc Ba, fcc Sr (ferromagnetic in r²SCAN, unlike the real metal; the moments lower that metal by about 8 meV per Sr atom) and hcp Zn.", "Our list of phases has no other structure of this formula, so none was compared."], "caution": "Some of these results are doubtful; see the notes after them.", "values": {"formation_energy_eV_per_atom": -0.184, "energy_above_hull_meV_per_atom": 64, "cohesive_energy_eV_per_atom": 1.78, "band_gap_eV": 0.0, "states_at_fermi_level_per_eV_per_atom": 0.46, "unenhanced_sommerfeld_coefficient_mJ_per_K2_per_mol_of_atoms": 1.08, "density_g_per_cm3": 5.88, "volume_Å3_per_atom": 22.39, "magnetic_order": "none", "dimensions_of_bonding": 3, "is_polar": false, "nearest_neighbours_Å": {"Zn–Zn": 2.44, "Ba–Zn": 3.32, "Sr–Zn": 3.59}, "neighbours": {"Ba": "13 Zn at 3.32 to 3.73 Å, 1 Sr at 3.61 Å and 3 Ba at 3.69 Å", "Sr": "18 Zn (12 at 3.59 and 6 at 3.69 Å) and 2 Ba at 3.61 Å", "Zn1": "6 Zn at 2.67 Å and 6 Ba at 3.66 Å [icosahedron]", "Zn2": "6 Zn (3 at 2.44 and 3 at 2.66 Å), 1 Ba at 3.61 Å and 3 Sr at 3.69 Å", "Zn3": "5 Zn at 2.44 to 2.67 Å, 3 Ba (1 at 3.32 and 2 at 3.73 Å) and 2 Sr at 3.59 Å [1 more Zn at 3.40 Å]"}, "lowest_mixture_of_other_formulas": [{"formula": "BaZn5", "space_group": "Cmcm", "share_of_atoms": 0.571, "formation_energy_eV_per_atom": -0.26, "structure_is_from": "the Materials Project"}, {"formula": "SrZn2", "space_group": "Imma", "share_of_atoms": 0.25, "formation_energy_eV_per_atom": -0.246, "structure_is_from": "the Materials Project"}, {"formula": "Ba2Zn3", "space_group": "Immm", "share_of_atoms": 0.179, "formation_energy_eV_per_atom": -0.215, "structure_is_from": "Alexandria"}], "energy_above_that_mixture_meV_per_atom": 64}, "structure": {"cell": {"a": 6.316, "c": 23.334}, "sites": [["Ba", "6c", 0, 0, 0.1547], ["Sr", "3a", 0, 0, 0], ["Zn", "3b", 0, 0, 0.5], ["Zn", "6c", 0, 0, 0.3094], ["Zn", "18h", 0.1994, 0.8006, 0.2622]], "relaxed_in": "r²SCAN", "before_relaxation": {"source": "a calculated one from the Alexandria database", "space_group": "R-3m", "cell": {"a": 5.832, "c": 27.687}, "sites": [["Ba", "6c", 0, 0, 0.1421], ["Sr", "3a", 0, 0, 0], ["Zn", "3b", 0, 0, 0.5], ["Zn", "6c", 0, 0, 0.3354], ["Zn", "18h", 0.1652, 0.8348, 0.2572]]}}, "notes_on_the_results": {"notes": ["DFT reaches this structure both by itself and after a learned potential has taken the relaxation's first steps. No distortion of lower symmetry was looked for, except any that an order of spins or orbitals brings, so the crystal may be unstable against one.", "The crystal's relaxation moved far from the starting structure.", "No lower state came from starting with parallel spins."]}, "run_times": {"relaxation_and_ground_state": ["The learned potential PET-MAD, first guess at the structure, which DFT may not use (12 atoms): 14 s on 4 vCPUs (Intel Xeon).", "r²SCAN single point, 6 runs (12 atoms): from 16 s (196 k-points, light settings) to 30 s (196 k-points, spin-polarised, light settings) on 4 vCPUs, summing to 2.2 min.", "r²SCAN relaxation, 3 runs (12 atoms, 196 k-points): from 8 s (2 steps) to 13 s (12 steps) on 16 vCPUs (AMD EPYC), summing to 33 s.", "r²SCAN relaxation (12 atoms, 64 k-points, 5 steps): 14 s on 4 vCPUs (Intel Xeon).", "r²SCAN single point with band energies (12 atoms, 196 k-points, bands at 112 k-points): 12 s on 16 vCPUs (AMD EPYC).", "Together these used 23 vCPU-minutes."]}}